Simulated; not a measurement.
{"formula": "FePt3Ga", "space_group": "C2/c", "property": "relaxed structure and formation energy", "method": {"name": "r²SCAN", "program": "our DFT code", "known_error": "On magnetic metals in our tests, it missed measured formation enthalpies by 0.08 eV per atom and volumes by 2% on average. Its competing phases and elements may have used any of our builds. Put on one zero, their energies agreed within 0.13 meV per atom in nine of ten, but about one magnetic run in fifty ended in another state."}, "notes": ["A learned potential took the relaxation's first steps, and DFT finished it. No distortion of lower symmetry was looked for, except any that an order of spins or orbitals brings, so the crystal may be unstable against one.", "The values with spin–orbit coupling rest on a further run, with no atom moved and the spins started along c. All the others leave it out. In our tests on six compounds, our DFT code and VASP differed by 0.01 eV per atom on average in the coupling's effect on the formation energy.", "The hull is built from a list of measured and predicted phases of these elements, in the same method. Most of those were relaxed by a learned potential and then loosely by DFT, which in a few left the potential's cell as it was.", "In our tests the cohesive energies of 22 transition metals missed by 0.4 eV per atom on average, and a compound carries its elements' errors in proportion.", "The states at the Fermi level are averaged over about 0.1 eV.", "A label such as Pt1 counts that element's sites, in the structure's order.", "The formation energy is relative to ferromagnetic bcc Fe, fcc Pt and α-Ga.", "Our list of phases has no other structure of this formula, so none was compared.", "r²SCAN puts the magnetic metals Cr, Fe and Co too low in energy beside many of their compounds, so one that has been made can seem unstable, most of all where that element is among its competing phases. In our tests, the formation energies of CoSb, Co₂P, Zr₂Co, HfCo₂, FeGe, FeSi and Cr₃Si lay about 0.1 to 0.2 eV per atom above measured ones, but those of Pt's alloys with Cr or Fe (CrPt₃, FePt, FePt₃ and Fe₃Pt) lay about as far below.", "r²SCAN can give a metal moments that are too large, or that the real one lacks, and can choose the wrong order."], "values": {"formation_energy_eV_per_atom": -0.445, "energy_above_hull_meV_per_atom": 38, "cohesive_energy_eV_per_atom": 5.35, "band_gap_eV": 0.0, "states_at_fermi_level_per_eV_per_atom": 0.41, "unenhanced_sommerfeld_coefficient_mJ_per_K2_per_mol_of_atoms": 0.97, "density_g_per_cm3": 16.17, "volume_Å3_per_atom": 14.6, "magnetic_order": "ferromagnetic", "kind_of_order_is_decided_in_this_method": true, "net_moment_μB_per_formula_unit": 3.9, "formation_energy_with_spin_orbit_eV_per_atom": -0.415, "band_gap_with_spin_orbit_eV": 0.0, "states_at_fermi_level_with_spin_orbit_per_eV_per_atom": 0.42, "dimensions_of_bonding": 3, "is_polar": false, "nearest_neighbours_Å": {"Fe–Pt": 2.58, "Pt–Ga": 2.59}, "neighbours": {"Fe": "9 Pt at 2.58 to 3.04 Å and 3 Ga (2 at 2.80 and 1 at 3.04 Å) [cuboctahedron]", "Pt1": "2 Fe at 2.58 Å, 3 Ga (2 at 2.59 and 1 at 3.11 Å) and 7 Pt at 2.80 to 2.89 Å", "Pt2": "4 Ga (2 at 2.70 and 2 at 2.71 Å), 4 Fe (2 at 2.71 and 2 at 2.73 Å) and 4 Pt (2 at 2.80, 1 at 2.81 and 1 at 2.83 Å) [cuboctahedron]", "Pt3": "3 Fe (2 at 2.60 and 1 at 3.04 Å), 2 Ga at 2.61 Å and 7 Pt at 2.80 to 2.87 Å [cuboctahedron]", "Ga": "9 Pt (8 at 2.59 to 2.71 and 1 at 3.11 Å) and 3 Fe (2 at 2.80 and 1 at 3.04 Å)"}, "lowest_mixture_of_other_formulas": [{"formula": "Pt2Ga", "space_group": "Pnma", "share_of_atoms": 0.6, "formation_energy_eV_per_atom": -0.576, "structure_is_by_analogy": true}, {"formula": "FePt", "space_group": "P4/mmm", "share_of_atoms": 0.4, "formation_energy_eV_per_atom": -0.341, "structure_is_from": "the Materials Project"}], "energy_above_that_mixture_meV_per_atom": 38}, "structure": {"cell": {"a": 4.495, "b": 14.828, "c": 4.495, "beta": 102.98}, "sites": [["Fe", "4e", 0, 0.1465, 0.25], ["Pt", "4e", 0, 0.5615, 0.25], ["Pt", "4e", 0, 0.7508, 0.25], ["Pt", "4e", 0, 0.9414, 0.25], ["Ga", "4e", 0, 0.3518, 0.25]], "relaxed_in": "r²SCAN", "before_relaxation": {"source": "a calculated one from the Alexandria database", "space_group": "C2/c", "cell": {"a": 4.558, "b": 14.774, "c": 4.559, "beta": 103.98}, "sites": [["Fe", "4e", 0, 0.1452, 0.25], ["Pt", "4e", 0, 0.5611, 0.25], ["Pt", "4e", 0, 0.7515, 0.25], ["Pt", "4e", 0, 0.9436, 0.25], ["Ga", "4e", 0, 0.3508, 0.25]]}}, "run_times": {"relaxation_and_ground_state": ["The learned potential PET-OMat, first guess at the structure, which DFT may not use (10 atoms): 9 s on 4 vCPUs (AMD EPYC).", "Our DFT code, r²SCAN single point, 2 runs (10 atoms): 16 s (60 k-points, spin-polarised) and 21 s (336 k-points, light settings) on 4 vCPUs (AMD EPYC).", "Our DFT code, r²SCAN single point, 14 runs (spin-polarised): from 13 s (10 atoms, 360 k-points, light settings) to 72 s (40 atoms, 96 k-points, light settings) on 16 vCPUs (AMD EPYC), summing to 7.7 min.", "Our DFT code, r²SCAN relaxation, 5 runs (spin-polarised): from 24 s (10 atoms, 256 k-points, 5 steps) to 1.8 min (20 atoms, 308 k-points, 5 steps) on 16 vCPUs (AMD EPYC), summing to 4.9 min.", "Our DFT code, r²SCAN single point with band energies (10 atoms, 675 k-points, bands at 481 k-points, spin-polarised): 43 s on 16 vCPUs (AMD EPYC).", "Our DFT code, r²SCAN single point with density of states (10 atoms, 160 k-points, 1,280-point k-mesh for the density of states, spin-polarised): 22 s on 16 vCPUs (AMD EPYC).", "Our DFT code, r²SCAN+SOC single point with density of states (10 atoms, 160 k-points, 1,280-point k-mesh for the density of states): 86 s on 16 vCPUs (AMD EPYC).", "Together these used 4.1 vCPU-hours."]}}